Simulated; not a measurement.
{"formula": "YAsS", "space_group": "I4/mmm", "property": "plasma frequency and Fermi velocity", "method": {"name": "r²SCAN", "program": "The DFT code and BoltzTraP2 26.3.1", "known_error": "In our tests on 28 metals, its plasma frequencies missed the measured ones by 13% in the median and were mostly too high, most of all in the magnets Fe and FeSn, at 1.7 and 2.6 times the measured."}, "caution": "Some of these results are doubtful; see the notes after them.", "values": {"plasma_frequency_eV": null, "rms_fermi_velocity_1e5_m_per_s": null, "resistivity_times_mean_free_path_1e-16_ohm_m2": null}, "structure": {"cell": {"a": 3.82, "c": 17.083}, "sites": [["Y", "4e", 0, 0, 0.1461], ["As", "4c", 0, 0.5, 0], ["S", "4e", 0, 0, 0.3127]], "relaxed_in": "r²SCAN", "starting_structure": "a calculated one from the Alexandria database"}, "ground_state": {"method": "r²SCAN", "program": "dft", "energy_above_hull_meV_per_atom": 33, "magnetic_order": "none"}, "notes_on_the_results": {"notes": ["The sums over the Fermi surface are at 300 K, without spin–orbit coupling. The plasma frequency is Drude's, unscreened. All electrons are taken to have one mean free path λ, which isn't calculated. Correlations that make electrons heavier are left out. The figures below failed a check, so they are only a guide, and aren't given as values.", "The plasma frequency is 6.18 eV in the ab plane and 0.41 along c, with a root mean square of 5.05. The root-mean-square velocity is 13.8 × 10⁵ m/s. On their own k-mesh, these sums have 0.11 states per eV and atom at the Fermi level.", "The resistivity times λ is 19.5 × 10⁻¹⁶ Ω m² in the ab plane and 2600 along c, with a harmonic mean of 29.1. A product of over 999 isn't given as a value, since it is only rough, and the k-mesh's noise can make it far too low.", "These figures aren't quite converged: between the two densest k-meshes that were used, the lowest, the middle and the highest plasma frequency differ by 0.01, 0.34 and 0.34 eV, and their root mean square by 5%.", "These figures fail our check of the slopes at some points, where the interpolated ones are about 16% too shallow.", "The remaining notes are on the crystal's structure and ground state.", "The crystal lies 33 meV per atom above another structure of this formula, one built by analogy with a form of GdAsS, in space group Pnma."]}, "run_times": {"this_property": ["r²SCAN single point with band energies, 2 runs (6 atoms, 400 k-points): 6 s (bands at 65 k-points) and 9 s (bands at 161 k-points) on 4 vCPUs (AMD EPYC).", "r²SCAN single point with band energies, 18 runs (6 atoms, 400 k-points): from 5 s (bands at 320 k-points) to 27 s (bands at 2,669 k-points) on 16 vCPUs, summing to 3.9 min.", "BoltzTraP2, band interpolation and Boltzmann transport, 5 runs (6 atoms): from 5 s (2 bands, 65 irreducible k-points) to 47 s (3 bands, 2,669 irreducible k-points) on 4 vCPUs (Intel Xeon), summing to 74 s.", "BoltzTraP2, band interpolation and Boltzmann transport, 2 runs (6 atoms, 3 bands): 5.5 min (7,560 irreducible k-points) and 25 min (16,422 irreducible k-points) on 32 vCPUs.", "Together these used 17 vCPU-hours."]}}